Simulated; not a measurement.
{"formula": "LaAuS2", "space_group": "Pnnm", "property": "relaxed structure and formation energy", "method": {"name": "r²SCAN+rVV10", "program": "dft", "known_error": "On compounds with a large volume per atom in our tests, it missed measured formation enthalpies by 0.06 eV per atom and volumes by 1.7% on average. Its competing phases and elements may have used one too. Put on one zero, their energies agreed within 0.13 meV per atom in nine of ten, but about one magnetic run in fifty ended in another state."}, "notes": ["The values with spin–orbit coupling rest on a further run, with no atom moved. All the others leave it out.", "The hull is built from a list of measured and predicted phases of these elements, in the same method. Most of those were relaxed by a learned potential and then loosely by DFT, which in a few left the potential's cell as it was.", "In our tests the cohesive energies of 22 transition metals missed by 0.4 eV per atom on average, and a compound carries its elements' errors in proportion.", "The formation energy is relative to double hcp La, fcc Au and orthorhombic S₈.", "The gap in r²SCAN+rVV10 is typically 20 to 30% too narrow, by our tests.", "With spin–orbit coupling a gap in r²SCAN+rVV10 is usually too narrow, so it needn't be nearer the real one than the gap without."], "caution": "Some of these results are doubtful; see the notes after them.", "structure": {"cell": {"a": 6.178, "b": 7.369, "c": 4.428}, "sites": [["La", "2a", 0, 0, 0], ["Au", "2c", 0, 0.5, 0], ["S", "4g", 0.2974, 0.3086, 0]], "relaxed_in": "r²SCAN+rVV10", "before_relaxation": {"source": "a calculated one from the Alexandria database", "space_group": "Pnnm", "cell": {"a": 6.299, "b": 7.348, "c": 4.469}, "sites": [["La", "2a", 0, 0, 0], ["Au", "2c", 0, 0.5, 0], ["S", "4g", 0.2974, 0.3102, 0]]}}, "values": {"formation_energy_eV_per_atom": -1.58, "energy_above_hull_meV_per_atom": 59, "cohesive_energy_eV_per_atom": 5.13, "band_gap_eV": 1.82, "gap_is_direct": false, "least_direct_gap_eV": 1.85, "density_g_per_cm3": 6.59, "volume_Å3_per_atom": 25.2, "magnetic_order": "none", "formation_energy_with_spin_orbit_eV_per_atom": -1.571, "band_gap_with_spin_orbit_eV": 1.55, "least_direct_gap_with_spin_orbit_eV": 1.55, "dimensions_of_bonding": 3, "is_polar": false, "nearest_neighbours_Å": {"Au–S": 2.32, "La–S": 2.91}, "neighbours": {"La": "6 S (4 at 2.91 and 2 at 2.92 Å) [LaS₆ octahedron, angles 81 to 99°]", "Au": "2 S at 2.32 Å (180° apart) [4 more S at 3.41 Å]", "S": "1 Au at 2.32 Å and 3 La (2 at 2.91 and 1 at 2.92 Å)"}, "shortest_distances_of_other_pairs_Å": {"La–Au": 3.68}, "lowest_mixture_of_other_formulas": [{"formula": "LaS2", "space_group": "Pnma", "share_of_atoms": 0.75, "formation_energy_eV_per_atom": -2.184, "structure_is_from": "the Materials Project"}, {"formula": "Au", "share_of_atoms": 0.25}], "energy_above_that_mixture_meV_per_atom": 59}, "notes_on_the_results": {"notes": ["A learned potential took the relaxation's first steps, and DFT finished it. Its relaxation looked for no distortion of lower symmetry, except any that an order of spins or orbitals brings. A separate calculation of its harmonic phonons, in the same method, gave an imaginary mode. That may mean that the crystal would distort at 0 K. These values are for the structure as given.", "Through its 6 S, La shares edges with 2 La, and corners with 8 La (La–S–La 130°). That count leaves out Au.", "An estimate puts this formula's other structure higher. It rests on a stored DFT result in the DFT code's r²SCAN, shifted by a fit to the scale of the DFT code's r²SCAN+rVV10. Only the shift depends on a structure that a learned potential relaxed. The nearest is in space group Pbcm, and is estimated to lie about 5 meV per atom higher.", "The relaxed crystal is itself among the listed phases, one from Alexandria.", "No moments survive from a start with parallel spins.", "The band gap is indirect, from a point near k = (0.34, 0, 0.26) to the zone-boundary point k = (0, 0.5, 0.5). The least direct gap lies at the zone-boundary point k = (0, 0.5, 0.5). Here k is in the reciprocal axes of the conventional cell."]}, "run_times": {"relaxation_and_ground_state": ["The learned potential PET-MAD, first guess at the structure, which DFT may not use (8 atoms): 11 s on 4 vCPUs (Intel Xeon).", "r²SCAN+rVV10 single point, 3 runs (8 atoms): from 8 s (36 k-points) to 14 s (48 k-points, spin-polarised) on 4 vCPUs (AMD EPYC), summing to 35 s.", "r²SCAN+rVV10 relaxation (8 atoms, 48 k-points, 5 steps): 17 s on 4 vCPUs (AMD EPYC).", "r²SCAN+rVV10 single point with band energies, 3 runs (8 atoms, 54 k-points): from 9 s (bands at 10 k-points) to 15 s (bands at 88 k-points) on 4 vCPUs (AMD EPYC), summing to 34 s.", "r²SCAN+rVV10+SOC single point with band energies, 2 runs (8 atoms, 36 k-points): 8 s (with a search for the band edges over many further k-points) and 9 s (bands at 13 k-points) on 16 vCPUs (AMD EPYC).", "Together these used 11 vCPU-minutes."]}}